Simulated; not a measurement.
{"formula": "C14H13N5O5", "space_group": "P-1", "property": "point defect", "of": {"defect": "H vacancy", "site": ["H", "2i", 0.3245, 0.4825, 0.4751]}, "method": {"name": "HSE06 supercell at one k-point, with the atoms held where r²SCAN+rVV10 left them after a search in PBEsol, and corrected for its size", "program": "VASP 6.6.1, with our DFT code for the band gap and the permittivities, our DFT code for the search for higher spins, and pydefect 0.10.1 for the correction"}, "notes": ["Only the nearest neighbours are listed, so longer bonds may be left out."], "caution": "Some of these results are doubtful; see the notes after them.", "values": {"host_band_gap_eV": 2.57, "stable_charges": [1, 0, -1], "transition_levels": [{"charges": "+1/0", "above_valence_band_eV": null, "below_conduction_band_eV": null}, {"charges": "0/-1", "above_valence_band_eV": null, "below_conduction_band_eV": null}]}, "structure": {"cell": {"a": 5.814, "b": 7.672, "c": 16.149, "alpha": 82.38, "beta": 81.01, "gamma": 86.44}, "sites": [["C", "2i", 0.0386, 0.4538, 0.1149], ["C", "2i", 0.0309, 0.4839, 0.807], ["C", "2i", 0.0707, 0.2212, 0.5222], ["C", "2i", 0.1015, 0.9716, 0.1008], ["C", "2i", 0.1086, 0.0574, 0.2458], ["C", "2i", 0.1638, 0.5025, 0.2333], ["C", "2i", 0.2074, 0.5481, 0.312], ["C", "2i", 0.2184, 0.9768, 0.1768], ["C", "2i", 0.2306, 0.6957, 0.5524], ["C", "2i", 0.2702, 0.4042, 0.1132], ["C", "2i", 0.2946, 0.6253, 0.4679], ["C", "2i", 0.4195, 0.9938, 0.319], ["C", "2i", 0.4413, 0.9012, 0.1822], ["C", "2i", 0.458, 0.0918, 0.7459], ["H", "2i", 0.0645, 0.8803, 0.7543], ["H", "2i", 0.0425, 0.9307, 0.9016], ["H", "2i", 0.0679, 0.5584, 0.9327], ["H", "2i", 0.071, 0.1539, 0.3956], ["H", "2i", 0.0316, 0.8422, 0.1014], ["H", "2i", 0.225, -0.0063, 0.0426], ["H", "2i", 0.2029, 0.4383, 0.7813], ["H", "2i", 0.2862, 0.1503, 0.7392], ["H", "2i", 0.3245, 0.4825, 0.4751], ["H", "2i", 0.3726, 0.5014, 0.3328], ["H", "2i", 0.4523, 0.6858, 0.4325], ["H", "2i", 0.4933, 0.0059, 0.3755], ["H", "2i", 0.4667, 0.1624, 0.8703], ["O", "2i", 0.255, 0.1566, 0.5399], ["O", "2i", 0.3491, 0.4315, 0.1845], ["O", "2i", 0.3592, 0.322, 0.9832], ["O", "2i", 0.3431, 0.6752, 0.6106], ["O", "2i", 0.381, 0.7292, 0.931], ["N", "2i", 0.0202, 0.7852, 0.5514], ["N", "2i", 0.0481, 0.6409, 0.3539], ["N", "2i", 0.0901, 0.6784, 0.4281], ["N", "2i", 0.2063, 0.0664, 0.3147], ["N", "2i", 0.4264, 0.3278, 0.0521]], "relaxed_in": "r²SCAN+rVV10", "starting_structure": "a measured one from the Crystallography Open Database"}, "ground_state": {"method": "r²SCAN+rVV10", "program": "our DFT code", "energy_above_hull_meV_per_atom": 346, "magnetic_order": "none"}, "notes_on_the_results": {"notes": ["Charges from +3 to −1 were calculated, in a supercell of 148 atoms whose images lie 9.3 Å apart. There, at one mean-value k-point, away from Γ, VASP relaxed eleven defect structures with PBEsol, and then, with r²SCAN+rVV10, the best at each charge that the defect held. A relaxation stops, often at its first step in the second functional, once it is predicted to gain under 4 meV more in the first or 8 meV in the second, and that gain is counted. One that runs out of steps may have up to 50 meV left. The size correction (after Kumagai and Oba) uses a static permittivity of 2.7 to 6.2 by axis. Of the two sites on which it settled, it is on the one that is lowest at a charge of +1, by 0.77 eV in PBEsol. Its other charges were started only there, and on another site its levels may differ. Of the 13 sites that H has, only three were calculated.", "VASP then ran HSE06 on three of the defect's structures and on the perfect cell, with the atoms held. Those are the states that were stable in r²SCAN or might become so, and the hybrid hasn't tested any other charge. The valence-band top is the perfect cell's highest level, moved by r²SCAN's step from its k-point to the true top, and the gap of 2.6 eV is HSE06's by our DFT code.", "As the Fermi level rises through the gap, the defect's charge goes from +1 to 0, then −1.", "At a charge of +1, one H atom nearby moves 1.2 Å, to lie between two empty sites, and then has 1 C at 1.09 Å. At a charge of 0, with one unpaired electron and 44% of the atoms' spin on one C and one O, one H atom nearby moves 1.1 Å, to lie between two empty sites, and then has 1 C at 1.08 Å. At a charge of −1, one H atom nearby moves 1.0 Å, to lie between two empty sites, and then has 1 C at 1.07 Å.", "Where a closed shell's last filled and first empty orbitals lay close in energy and were at least partly localised, our DFT code relaxed it in r²SCAN+rVV10 both without spin and as a triplet. For the charge of −1, where they lay 0.30 eV apart, the triplet puts an electron into the conduction band, and so isn't counted as a state of the defect; its total energy is 0.45 eV higher than the closed shell's. Our DFT code then ran HSE06 on both spins, each held at its own structure in r²SCAN+rVV10. In HSE06 the triplet at −1 puts a carrier into a band. At the closed shell's structure instead, the triplet puts a carrier into a band. No state with opposed spins and no net moment was sought.", "It didn't settle on every site, so a lower one may have been missed.", "HSE06 often makes so wide a gap too narrow, by a few tenths of an eV or, in the widest, by over 2 eV, so levels may lie further from one edge or both than is given, and one just inside the true gap may be missed.", "Separate calculations, on this crystal or similar ones, suggest that, at a charge of −1, the vacancy may have a lower structure than this search found, in which an atom of another element has left its own site for the empty one. So the values that this is estimated to change most aren't given, and others may be off by some tenths of an eV. The other values and notes are for the structures that were found, which may persist behind a barrier that wasn't calculated.", "At one or more charges, the potentials at the distant atoms, on which the correction for the supercell's size is aligned, disagree among themselves. So that correction is unusually uncertain there, and the values that it's likeliest to spoil aren't given.", "The remaining notes are on the crystal's structure and ground state.", "Its volume ends 5% smaller than in the measured structure from which it began. The calculation leaves out thermal and zero-point expansion.", "In our tests on crystals of molecules, so narrow a gap in r²SCAN+rVV10 was typically 25 to 40% narrower than HSE06's, which may itself be too narrow."], "on_the_method": {"known_error": "This sort of defect wasn't checked systematically, but donors' levels deeper than 0.1 eV were 0.3 eV from measured ones on average, and anion vacancies' 0.5 eV."}}, "run_times": {"this_property": ["Our DFT code, r²SCAN single point, 2 runs (74 atoms): 9 s (18 k-points) and 33 s (60 k-points) on 16 vCPUs (AMD EPYC).", "Our DFT code, r²SCAN single point with band energies, 3 runs (74 atoms): from 17 s (32 k-points, bands at 4 k-points) to 26 s (18 k-points, bands at 72 k-points) on 16 vCPUs (AMD EPYC), summing to 65 s.", "Our DFT code, HSE06 single point with band energies (74 atoms, 18 k-points, bands at 3 k-points): 6.3 min on 32 vCPUs (AMD EPYC).", "Our DFT code, r²SCAN DFPT Γ-point phonons, permittivity and Born charges with their ground state (74 atoms, 24 k-points, further k-points of its own for the field's response): 3.7 min on 16 vCPUs (AMD EPYC).", "pydefect, finite-size charge corrections, 14 runs: 2 to 4 s each on 4 vCPUs, summing to 42 s.", "Our DFT code, r²SCAN+rVV10 relaxation of a supercell's atoms, to compare its spins, 2 runs (147 atoms, 1 k-point): 5.1 min (5 steps) and 16 min (spin-polarised, 8 steps) on 4 vCPUs (Intel Xeon).", "Our DFT code, HSE06 single point of a supercell, to compare its spins, 3 runs (147 atoms, 1 k-point): from 4.1 min to 7.2 min (spin-polarised) on 4 vCPUs (Intel Xeon), summing to 17 min.", "Its runs, timed or not, include those on the perfect crystal, and the semilocal search for the defect's structures."]}}